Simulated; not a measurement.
{"formula": "La2YIn3", "space_group": "P4/mmm", "property": "optical response and colour of a metal", "method": {"name": "r²SCAN", "program": "dft", "known_error": "In our tests on 21 metals, its reflectance near 633 nm missed the measured one by 4 percentage points in the median, but by 19 to 28 in copper, TiN and AuAl₂, and in an earlier test by 38 in VN."}, "notes": ["The spectrum is that of independent particles, without local fields or spin–orbit coupling. The free electrons' damping isn't calculated, but taken as 0.1 eV. The transitions between bands are smeared by 0.1 eV, and their lifetimes, which would smooth peaks and dips, are left out.", "A reflectance is a flat surface's at normal incidence, and the colour is that of its mirror reflection in daylight. They and ε are means over polarisations. The film is free-standing and has that mean ε, and the sunlight is AM1.5G. The sphere is far smaller than the wavelength, and a value for a range is a mean over photon energy. The dip is the lowest clear local minimum from 390 to 750 nm, and its place is only rough.", "r²SCAN misplaces the f levels of La, so the transitions from or to them are unreliable.", "The lowest plasmon is taken as the first energy at which ε₁ rises through zero with an ε₂ under 2, or under 5 if that zero is sharp. The strongest peak of energy loss can lie far higher. Over 8 eV ε₁ often grazes zero, so the plasmon can be many eV wide, and another zero could have counted. Its energy hasn't been tested against measurement."], "values": {"unscreened_plasma_energy_of_free_electrons_eV": 3.13, "least_unscreened_plasma_energy_over_polarisations_eV": 2.49, "polarisation_of_plasmon_and_onset": "across c", "lowest_plasmon_eV": 10.28, "interband_onset_eV": null, "reflectance_percent": {"450 nm": 60, "550 nm": 60, "633 nm": 60, "650 nm": 61}, "permittivity_at_633_nm": {"ε1": -5.1, "ε2": 21}, "dip_in_reflectance": {"wavelength_nm": 600, "reflectance_percent": 58}, "interband_ε2": {"0.5 eV": 29, "0.75 eV": 42, "1 eV": 41, "1.25 eV": 43, "1.5 eV": 34, "2 eV": 21, "3 eV": 8.8, "5 eV": 5.2}, "plasmonic_quality_−ε1/ε2_at_633_nm": 0.24, "colour_CIELAB": {"L*": 82, "a*": -2, "b*": 0, "C*": 2}, "sunlight_absorbed_by_an_opaque_piece_percent": 39, "daylight_through_a_10_nm_film_percent": 21, "width_of_hyperbolic_range_eV": 0.0, "absorption_of_a_small_sphere_in_water_um2_per_um3": {"400 to 700 nm": 18, "700 to 1350 nm": 3.9}, "mean_interband_ε2_from_800_to_2500_nm": 39}, "structure": {"cell": {"a": 3.871, "c": 11.782}, "sites": [["La", "2g", 0, 0, 0.326], ["Y", "1a", 0, 0, 0], ["In", "1d", 0.5, 0.5, 0.5], ["In", "2h", 0.5, 0.5, 0.1484]], "relaxed_in": "r²SCAN", "starting_structure": "a calculated one from the Alexandria database"}, "ground_state": {"method": "r²SCAN", "program": "dft", "energy_above_hull_meV_per_atom": 18, "magnetic_order": "none"}, "notes_on_the_results": {"notes": ["The free electrons' plasma energy is 3.13 eV (3.4 across c and 2.5 along c). The plasmon is given for light polarised across c, where the crystal conducts best. That polarisation's ε₁ first rises through zero at 0.46 eV, but with an ε₂ of 31 that is too damped to count as a plasmon. The lowest zero that is sharp, or has little loss, is the plasmon at 10.28 eV.", "Up to 8 eV, the mean ε₂ of the transitions between bands has local peaks of 43 at 1.2 eV and 8.1 at 5.8 eV. For light polarised across c, the ε₂ of the transitions between bands is already over 1 at 0.3 eV, the lowest energy that is looked at, so no onset is given. A clear window, in which it stays under 1 just above the plasmon, is looked for only where the plasmon lies under 5 eV.", "Between 0.5 and 5 eV, a small sphere of it in water absorbs with its most prominent peak at 4.56 eV, where its cross-section for each volume is 85 μm² per μm³ and ε is −1.4 + 4.7i for the polarisation that absorbs most. The sphere's plasmon needs ε₁ near −3.5 and a small ε₂.", "From 5.10 eV to 5.56 eV, ε₁ is negative for one polarisation and positive for another, and that is the widest of several such stretches. But to count as hyperbolic it has to be larger in size than ε₂ in both, and no such range is 0.05 eV wide. Within that stretch it comes nearest at 5.28 eV, where ε is −0.68 + 5.4i across c and 0.41 + 5.9i along c."]}, "run_times": {"this_property": ["r²SCAN single point with independent-particle optics (6 atoms, 324 k-points, 162-point k-mesh for the optics, 116 bands, k·p interpolation between the k-points): 72 s on 4 vCPUs (AMD EPYC)."]}}